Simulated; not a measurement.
{"formula": "Sr2CaIr", "space_group": "Pnma", "property": "plasma frequency and Fermi velocity", "method": {"name": "r²SCAN", "program": "The DFT code and BoltzTraP2 26.3.1", "known_error": "In our tests on 28 metals, its plasma frequencies missed the measured ones by 13% in the median and were mostly too high, most of all in the magnets Fe and FeSn, at 1.7 and 2.6 times the measured."}, "notes": ["BoltzTraP2 interpolated the bands from 490 irreducible k-points. The sums over the Fermi surface are at 300 K, without spin–orbit coupling. The plasma frequency is Drude's, unscreened. All electrons are taken to have one mean free path λ, which isn't calculated. Correlations that make electrons heavier are left out."], "values": {"plasma_frequency_eV": 2.16, "rms_fermi_velocity_1e5_m_per_s": 3.63, "resistivity_times_mean_free_path_1e-16_ohm_m2": 40.1, "lowest_plasma_frequency_eV": 2.08, "highest_plasma_frequency_eV": 2.3, "resistivity_times_mean_free_path_along_best_axis_1e-16_ohm_m2": 37.1, "resistivity_times_mean_free_path_along_worst_axis_1e-16_ohm_m2": 41.9}, "structure": {"cell": {"a": 7.899, "b": 9.842, "c": 6.918}, "sites": [["Sr", "8d", 0.1646, 0.0697, 0.1722], ["Ca", "4c", 0.0558, 0.25, 0.6647], ["Ir", "4c", 0.3727, 0.25, 0.4798]], "relaxed_in": "r²SCAN", "starting_structure": "a calculated one from the Alexandria database"}, "ground_state": {"method": "r²SCAN", "program": "dft", "energy_above_hull_meV_per_atom": 37, "magnetic_order": "none"}, "notes_on_the_results": {"notes": ["The plasma frequency is 2.30 eV along c, 2.10 along a and 2.08 along b, with a root mean square of 2.16. On their own k-mesh, these sums have 0.46 states per eV and atom at the Fermi level.", "The resistivity times λ is 37.1 × 10⁻¹⁶ Ω m² along c, 41.8 along b and 41.9 along a, with a harmonic mean of 40.1."]}, "run_times": {"this_property": ["r²SCAN single point with band energies, 7 runs (16 atoms, 96 k-points): from 14 s (bands at 36 k-points) to 50 s (bands at 490 k-points) on 16 vCPUs (AMD EPYC), summing to 4.2 min.", "BoltzTraP2, band interpolation and Boltzmann transport, 4 runs (16 atoms, 7 bands): from 2 s (36 irreducible k-points) to 4 s (490 irreducible k-points) on 4 vCPUs (AMD EPYC), summing to 12 s.", "Together these used 68 vCPU-minutes."]}}